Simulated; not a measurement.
{"formula": "CaAgFeF6", "space_group": "P4_2nm", "property": "orbital make-up of the electronic states", "method": {"name": "r²SCAN+U (U = 2.5 eV on Fe), with Löwdin's projections of the states", "program": "our DFT code", "known_error": "In our tests on eleven compounds of Cr to Ni, VASP's U, which acts on other orbitals than our DFT code's, gave the d states 1 to 9 points more of the valence edge, in one made the lowest empty state another band's, and moved the d states' centre up by up to 0.4 eV and the anion's p down by up to 0.6 in the five where those were compared, while another choice of orbitals often changes a share by 10 to 60% of itself."}, "notes": ["Our DFT code projects the states on free atoms' orbitals, made orthogonal by Löwdin's method, and our own script averages over energy, so counts and shares are approximate.", "A shell's centre is the mean energy of the middle 80% of its filled states, over all its element's atoms, and its marks are the means around their 10% and 90% points. Its count includes its share of the bonds, so a formally empty shell has one too.", "What a shell has below the lowest energy that is counted, as in the 2s bands of N, O and F, is left out, so its count can be short.", "Energies are from the valence-band top, and states are counted down to −12 eV. A shell may have gaps between its marks, so its centre is a mean and needn't be a level. Weight in a distant band can pull a mark far out, and the centre too.", "The U lowers the filled states of the shell that it acts on and raises the empty ones, so these figures depend on its size.", "The shares of the highest filled and the lowest empty state are means over any states that are degenerate with them. Those within 0.3 eV can differ, since a flatter band nearby can outweigh that state.", "The rest of the states lies in shells that aren't named, such as most elements' outer s, or in no orbital, as between the atoms. Most metals' empty p shells aren't projected on, so their neighbours' counts and shares take in part of that weight.", "The empty d shell of Ca is projected on for the shares, and not for the counts.", "The d shell of Ca is wide enough to take in part of the neighbours' states, so its weight in the filled states can be too high.", "The remaining notes are on the crystal's structure and ground state.", "In our tests on five chlorides and bromides, the gap in r²SCAN with a U was up to 1.5 eV too narrow. We have tested no fluoride, whose gap may be several eV too narrow.", "r²SCAN+U can choose the wrong magnetic order, or give one to a crystal that really has none."], "values": {"filled_shells": {"Ag 4d": {"electrons_per_atom": 9.9, "centre_eV": -0.78, "lower_mark_eV": -2.5, "upper_mark_eV": -0.2}, "Fe 3d": {"electrons_per_atom": 5.5, "centre_eV": -6.87, "lower_mark_eV": -8.0, "upper_mark_eV": -3.0}, "F 2p": {"electrons_per_atom": 5.7, "centre_eV": -4.06, "lower_mark_eV": -5.6, "upper_mark_eV": -2.8}}, "shares_within_0.3_eV_of_the_valence_band_top_percent": {"Ag 4d": 81, "F 2p": 16, "Fe 3d": 2, "the rest": 2}, "shares_within_0.3_eV_of_the_conduction_band_bottom_percent": {"Fe 3d": 92, "F 2p": 7, "the rest": 1}, "shares_of_the_highest_filled_state_percent": {"Ag 4d": 77, "F 2p": 20, "Fe 3d": 2, "the rest": 1}, "shares_of_the_lowest_empty_state_percent": {"Fe 3d": 92, "F 2p": 6, "the rest": 1}}, "structure": {"cell": {"a": 5.105, "c": 10.158}, "sites": [["Ag", "2a", 0, 0, 0], ["Ca", "2a", 0, 0, 0.3273], ["Fe", "2a", 0, 0, 0.6643], ["F", "4c", 0.1744, 0.1744, 0.5167], ["F", "4c", 0.1922, 0.1922, 0.799], ["F", "4c", 0.2317, 0.2317, 0.1763]], "relaxed_in": "r²SCAN+U (U = 2.5 eV on Fe)", "starting_structure": "a calculated one from the Alexandria database"}, "ground_state": {"method": "r²SCAN+U", "program": "our DFT code", "energy_above_hull_meV_per_atom": 40, "magnetic_order": "antiferromagnetic"}, "run_times": {"this_property": ["Our DFT code, r²SCAN+U single point with density of states, 2 runs (36 atoms, 4×4×4 k-mesh, 8×8×8 k-mesh for the density of states, spin-polarised): 2.1 to 2.4 min each on 16 vCPUs (AMD EPYC).", "Of these, the runs added for the analysis of the shells (methods run: r²SCAN+U) used 33 vCPU-minutes.", "Of these, the runs added for the analysis of the band edges (methods run: r²SCAN+U) used 39 vCPU-minutes.", "A calculation may also rest on runs that weren't added for it."]}}